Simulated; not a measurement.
{"film": "amorphous In–Ga–Zn oxide (In:Ga:Zn = 3:1:2)", "defect": "one added H", "method": "Plane-wave PAW DFT in VASP 6.6.1, with the potentials In_d, Ga_d_GW, Zn, O and H, at 450 eV, in a periodic amorphous cell of about 72 metal atoms, made self-consistent at the one k-point (¼, ¼, ¼). Each run begins with a rough one in PBEsol, which in a charged cell gives a BRMIX warning, as it starts from neutral atoms. Every run is a single point at a structure that r²SCAN relaxed in our DFT code, in a cell that a learned potential had quenched. A defect's structure is a minimum from a search about one site. It needn't be the lowest there, nor its charge the stable one. The cell has one defect for about 100 O, and a uniform background cancels any charge. Its O are matched to the perfect film's by the least movement, which also names any vacant site, and a distance from the defect is from the nearest of that site and its H. r²SCAN and LAK are meta-GGAs, and HSE06 is a screened hybrid. A quadrupole coupling, as NMR sees it, is C_Q = eQV_zz/h, where V_zz is the largest principal value in size of the electric field gradient at the nucleus, with the atoms at rest and no spin. η is that tensor's asymmetry, from 0 to 1, and near 1 the sign of C_Q means little. Q is 2.85783 for ²H, −25.58 for ¹⁷O, 772 for ¹¹⁵In, 107 for ⁷¹Ga and 122 for ⁶⁷Zn, in mb (Pyykkö, Mol. Phys. 116, 1328, 2018), the last good to 8%. The cores are frozen, so their polarisation is left out. The atoms described are any H, any hydroxyl's O, the nearest metal to any H on metal and, where electrons are trapped, the nearby metal or pair of metals whose spheres gain most s electrons in r²SCAN. Beside an H, those must also match the metals that hold the electrons in our DFT code. If that leaves no O or no metal, the most changed one is added, which is that within 4 Å whose 1s level the defect moves most, up or down. In, Ga and Zn count as bonded to O within 2.65, 2.35 and 2.5 Å, and to H within 2.45, 2.2 and 2.25, and H to O within 1.3.", "film's_making": "The film is modelled by 7 cubic, periodic and stoichiometric cells of 168 atoms, with no surface and no hydrogen of their own. A learned potential cooled each from a melt, at 10 K/ps from 1,900 to 700 K, at no pressure. 1 more of this film's cells was dropped for beginning to crystallise. r²SCAN relaxed the cells to zero pressure, though a cube keeps a shear stress of about 1 GPa, and aged them: it put a vacancy (neutral, and +2) or a proton at each O, or a hydride beside each metal atom, relaxed, undid that and relaxed again, and kept any form that was over 0.04 eV lower with no O–O or metal–metal bond. A wider search can still find lower ones. A sputtered or ALD film isn't made so, and its structure may differ.", "known_errors": "Against PySCF's r²SCAN with all electrons in 11 small molecules, the gradients at In, Ga and Zn were on average 10 to 12% too small with the usual potentials, and 2 to 4% with semicore ones, which free the next s and p shells. With either they were about 4% too small at O, and 3% too large at H. In four cells of amorphous InGaZnO₄, semicore potentials raised In's by 10%, Ga's by 9% and Zn's by 4%. No value here is corrected for that. In five defects' cells with the usual potentials, a cutoff of 600 eV or four k-points moved an element's in r²SCAN by under 1% on average. No larger cell was tried, and no second code has repeated a film.", "lab_check": "Against seven measured couplings of Zn, Ga and O in crystalline oxides and hydroxides, r²SCAN's median miss was 20%, which misses our bar of 15%, LAK's 20% and HSE06's 18%. r²SCAN's were 20 to 26% too small at three Ga, 43% at the one Zn, and up to 17% too large at three O. With semicore potentials, which we tried afterwards, its median miss was 18%. We found none at In or H, or in a film.", "series": "Quadrupole couplings: added H atoms in amorphous In–Ga–Zn oxide (In:Ga:Zn = 3:1:2)", "cell": {"name": "cell 1, site 99", "atoms_with_no_defect": "In36 Ga12 Zn24 O96", "side_Å": 12.97, "film's_density_g/cm³": 6.19}, "charge": "+1", "hydrogen_is": "a hydroxyl", "atoms_within_4_Å_of_the_defect_or_described_below,_by_their_numbers_in_this_cell,_xyz_in_Å": "H 168: 0.00 0.00 0.00; O 111: 0.00 0.46 -0.85; O 80: 0.77 1.32 1.69; O 98: -0.47 -1.31 1.91; Zn 55: 0.54 2.35 -0.53; Ga 47: -0.74 0.46 2.35; In 6: -1.39 -0.81 -2.01; O 89: -2.29 0.60 1.32; O 82: 2.04 -1.80 0.35; O 92: -1.71 -2.12 -0.37; In 29: 0.28 -2.80 -0.08; O 99: 0.52 -1.73 -2.21; In 31: 2.57 -0.09 1.35; In 9: 2.00 -0.14 -2.12; Ga 39: -2.57 1.68 -0.15; O 81: -2.91 0.59 -1.56; O 85: -1.40 3.03 -0.71; O 165: 1.86 2.12 -1.95; O 73: 3.41 0.53 -0.44; In 17: -2.62 -1.75 1.59", "nuclei": [{"nucleus": "²H of atom 168", "is": "a hydroxyl's H", "neighbours_(and_how_many_O_each_metal_has)": "nearest O at 0.967 and 2.27 Å; its O has Zn at 1.99 Å (5 O), In at 2.21 Å (6 O), In at 2.45 Å (6 O)", "C_Q_MHz": {"r²SCAN": 0.293, "LAK": 0.293, "HSE06": 0.295}, "η": {"r²SCAN": 0.03, "LAK": 0.03, "HSE06": 0.03}}, {"nucleus": "¹⁷O of atom 111", "is": "a hydroxyl's O", "neighbours_(and_how_many_O_each_metal_has)": "Zn at 1.99 Å (5 O), In at 2.21 Å (6 O), In at 2.45 Å (6 O); H at 0.967 Å", "from_the_defect_Å": 0.97, "in_the_perfect_film": "Zn at 1.92 Å (5 O), In at 2.07 Å (5 O), In at 2.10 Å (6 O)", "moved_from_there_Å": 0.47, "in_the_perfect_film_in_r²SCAN": {"C_Q_MHz": 4.09, "η": 0.34}, "C_Q_MHz": {"r²SCAN": -6.6, "LAK": -6.99, "HSE06": -6.53}, "η": {"r²SCAN": 0.41, "LAK": 0.35, "HSE06": 0.43}}, {"nucleus": "⁶⁷Zn of atom 55", "is": "the most changed metal within 4 Å", "neighbours": "O at 1.95, 1.99, 2.00, 2.07 and 2.46 Å; nearest metal Ga at 2.94 Å", "from_the_defect_Å": 2.47, "in_the_perfect_film": "O at 1.92, 2.00, 2.10, 2.14 and 2.21 Å; nearest metal Ga at 2.97 Å", "moved_from_there_Å": 0.11, "in_the_perfect_film_in_r²SCAN": {"C_Q_MHz": 26.3, "η": 0.69}, "C_Q_MHz": {"r²SCAN": 27.4, "LAK": 28.0, "HSE06": 27.8}, "η": {"r²SCAN": 0.45, "LAK": 0.46, "HSE06": 0.48}}], "other_atoms_within_4_Å": {"columns": "the atom (and its neighbours), its distance from the defect in Å, C_Q in MHz in the perfect film in r²SCAN, the same here in r²SCAN, LAK and HSE06, and η here in r²SCAN", "rows": ["O 80 (In2GaZn) 2.27 3.12 4.22 4.05 4.34 0.53", "O 98 (In2GaZn, was InGaZn) 2.36 3.08 2.57 2.46 2.71 0.41", "Ga 47 (4 O) 2.51 -11.0 7.9 8.0 8.4 0.91", "In 6 (6 O, was 5 O) 2.58 -137 281 280 293 0.11", "O 89 (InGa2) 2.71 6.12 5.23 4.99 5.38 0.44", "O 82 (In2Zn, was In3Zn) 2.74 4.09 5.54 5.16 5.75 0.44", "O 92 (In3Zn) 2.75 3.50 3.57 3.37 3.77 0.30", "In 29 (6 O, was 5 O) 2.81 94 -107 -109 -112 0.57", "O 99 (In3Zn) 2.85 -1.71 1.56 1.48 1.66 0.72", "In 31 (5 O) 2.90 254 -314 -311 -335 0.46", "In 9 (6 O) 2.92 -250 157 157 166 0.90", "Ga 39 (4 O) 3.08 10.2 12.0 12.0 12.3 0.28", "O 81 (In2Ga) 3.35 5.38 5.11 4.65 5.40 0.55", "O 85 (InGa2Zn) 3.41 3.19 -2.70 -2.49 -2.87 0.93", "O 165 (In2Zn2, was InZn3) 3.42 3.02 1.74 1.70 1.75 0.97", "O 73 (In3) 3.48 4.75 3.77 3.51 3.98 0.49", "In 17 (6 O, was 5 O) 3.53 221 -130 127 -137 1.00"]}, "run_times": ["r²SCAN ground state, with core levels and field gradients, in VASP, 2 runs (168 to 169 atoms): 529 to 678 s each on 16 vCPUs (AMD EPYC).", "LAK ground state, with core levels and field gradients, in VASP (169 atoms): 1,075 s on 16 vCPUs (AMD EPYC).", "HSE06 ground state, with core levels and field gradients, in VASP (169 atoms): 3,326 s on 16 vCPUs (AMD EPYC)."]}